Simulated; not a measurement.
{"formula": "MoP2O7", "space_group": "P2_1", "property": "a calculation that gave no result", "of": {"calculation": "magnetocrystalline anisotropy", "settings": {"functional": "r2SCAN", "self-consistent": false}}, "method": {"name": "magnetocrystalline anisotropy, for the crystal as relaxed in r²SCAN+U (U = 2.7 eV on Mo)", "program": "dft"}, "notes": ["The remaining notes are on the crystal's structure and ground state.", "The gap in r²SCAN+U may be too narrow, but a U on Mo or W can also open a gap in a crystal that is really a metal.", "r²SCAN+U can choose the wrong magnetic order, or give one to a crystal that really has none."], "structure": {"cell": {"a": 4.915, "b": 8.325, "c": 7.037, "beta": 106.54}, "sites": [["Mo", "2a", 0.2193, 0, 0.2286], ["P", "2a", 0.237, 0.7367, 0.6118], ["P", "2a", 0.3846, 0.3108, 0.0025], ["O", "2a", -0.0091, 0.6802, 0.685], ["O", "2a", 0.1466, 0.4336, 0.9622], ["O", "2a", 0.1379, 0.8386, 0.4303], ["O", "2a", 0.2856, 0.1396, 0.0042], ["O", "2a", 0.4243, 0.854, 0.7795], ["O", "2a", 0.4258, 0.5948, 0.5901], ["O", "2a", 0.4336, 0.827, 0.1401]], "relaxed_in": "r²SCAN+U (U = 2.7 eV on Mo)", "starting_structure": "a calculated one from the Alexandria database"}, "ground_state": {"method": "r²SCAN+U", "program": "dft", "energy_above_hull_meV_per_atom": 0, "magnetic_order": "ferromagnetic"}, "notes_on_the_results": {"notes": ["The anisotropy is not settled, since second variation couldn't be solved, and self-consistent runs alone aren't made for an order of so low a symmetry. The finest k-mesh has 60 points, with a smearing of 0.05 eV."]}, "run_times": {"this_calculation": ["r²SCAN single point with force-theorem magnetic anisotropy, stopped by an error (20 atoms, 45 k-points, spin-polarised): 44 s on 16 vCPUs (Intel Xeon).", "r²SCAN single point (20 atoms, 45 k-points, spin-polarised): 77 s on 4 vCPUs (Intel Xeon).", "r²SCAN single point (20 atoms, 60 k-points, spin-polarised): 16 s on 16 vCPUs (AMD EPYC).", "pymatgen, Ewald sums of magnetic dipoles: 1 s on 4 vCPUs (AMD EPYC).", "Together these used 21 vCPU-minutes."]}}